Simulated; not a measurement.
{"formula": "CuAlSnSe4", "space_group": "I-4", "property": "shifts of the vibrations at Γ with pressure", "method": {"name": "harmonic modes at Γ, from force constants by displacements in r²SCAN+rVV10, in cells with 2% less and more volume, with the shape and atoms relaxed", "program": "The DFT code, with our own scripts for the modes and their slopes", "known_error": "In our tests on 14 insulators without moments, half of 62 measured slopes, all under 10 cm⁻¹ per GPa, were met within 0.4, and nine in ten within 1.1."}, "notes": ["A Grüneisen parameter is −d ln ν/d ln V, and a slope is that times the frequency over the bulk modulus, both at zero pressure and 0 K.", "In our tests, two codes' Grüneisen parameters differed by up to 0.15 for lines above 170 cm⁻¹, and mostly by up to 0.4 for those from 90 to 150, and none under 90 was compared. For a line near 90 cm⁻¹ that pressure softens fast, they were −5.9 and −4.4.", "Polar modes are taken at their transverse frequencies.", "The values leave out spin–orbit coupling.", "The remaining notes are on the crystal's structure and ground state.", "r²SCAN+rVV10 puts Cu's and Ag's filled d levels too high, so such a compound's gap is typically 0.6 to 1.1 eV too narrow, and can close."], "values": {"highest_mode_slope_cm-1_per_GPa": 8.1, "highest_mode_gruneisen_parameter": 0.96, "least_gruneisen_parameter_of_modes_from_50_cm-1": 0.0, "modes": [{"frequency_cm-1": 67, "symmetry": "E", "allowed_in": "Raman and infrared", "gruneisen_parameter": 0.3, "slope_cm-1_per_GPa": 0.4, "kinetic_energy_and_motion": "Se 49%, Cu 36%"}, {"frequency_cm-1": 91, "symmetry": "B", "allowed_in": "Raman and infrared", "gruneisen_parameter": 0.5, "slope_cm-1_per_GPa": 1.0, "kinetic_energy_and_motion": "Cu 43%, Se 36%"}, {"frequency_cm-1": 101, "symmetry": "E", "allowed_in": "Raman and infrared", "gruneisen_parameter": 0.0, "slope_cm-1_per_GPa": 0.0, "kinetic_energy_and_motion": "Se 69%, Sn 18%"}, {"frequency_cm-1": 121, "symmetry": "B", "allowed_in": "Raman and infrared", "gruneisen_parameter": 0.4, "slope_cm-1_per_GPa": 1.1, "kinetic_energy_and_motion": "Se 63%, Sn 25%"}, {"frequency_cm-1": 137, "symmetry": "A", "allowed_in": "Raman", "gruneisen_parameter": 1.5, "slope_cm-1_per_GPa": 4.9, "kinetic_energy_and_motion": "Se 100%"}, {"frequency_cm-1": 165, "symmetry": "E", "allowed_in": "Raman and infrared", "gruneisen_parameter": 1.8, "slope_cm-1_per_GPa": 6.8, "kinetic_energy_and_motion": "Cu 51%, Se 47%; stretches Cu–Se"}, {"frequency_cm-1": 182, "symmetry": "A", "allowed_in": "Raman", "gruneisen_parameter": 0.9, "slope_cm-1_per_GPa": 3.8, "kinetic_energy_and_motion": "Se 100%"}, {"frequency_cm-1": 186, "symmetry": "B", "allowed_in": "Raman and infrared", "gruneisen_parameter": 1.39, "slope_cm-1_per_GPa": 6.1, "kinetic_energy_and_motion": "Se 60%, Cu 36%; stretches Cu–Se"}, {"frequency_cm-1": 201, "symmetry": "A", "allowed_in": "Raman", "gruneisen_parameter": 0.7, "slope_cm-1_per_GPa": 3.3, "kinetic_energy_and_motion": "Se 100%"}, {"frequency_cm-1": 223, "symmetry": "B", "allowed_in": "Raman and infrared", "gruneisen_parameter": 0.6, "slope_cm-1_per_GPa": 3.1, "kinetic_energy_and_motion": "Se 64%, Sn 36%"}, {"frequency_cm-1": 231, "symmetry": "E", "allowed_in": "Raman and infrared", "gruneisen_parameter": 0.72, "slope_cm-1_per_GPa": 3.9, "kinetic_energy_and_motion": "Se 58%, Sn 42%"}, {"frequency_cm-1": 348, "symmetry": "E", "allowed_in": "Raman and infrared", "gruneisen_parameter": 0.74, "slope_cm-1_per_GPa": 6.1, "kinetic_energy_and_motion": "Al 82%, Se 17%; stretches Al–Se"}, {"frequency_cm-1": 355, "symmetry": "B", "allowed_in": "Raman and infrared", "gruneisen_parameter": 0.96, "slope_cm-1_per_GPa": 8.1, "kinetic_energy_and_motion": "Al 82%, Se 17%; stretches Al–Se"}], "bulk_modulus_GPa": 42, "percent_change_of_axes_for_1_percent_of_volume": {"a": 0.36, "c": 0.27}}, "structure": {"cell": {"a": 5.561, "c": 11.12}, "sites": [["Cu", "2a", 0, 0, 0], ["Al", "2b", 0, 0, 0.5], ["Sn", "2c", 0, 0.5, 0.25], ["Se", "8g", 0.2257, 0.2719, 0.6244]], "relaxed_in": "r²SCAN+rVV10", "starting_structure": "a calculated one from the Materials Project"}, "ground_state": {"method": "r²SCAN+rVV10", "program": "dft", "energy_above_hull_meV_per_atom": 11, "magnetic_order": "none"}, "notes_on_the_results": {"notes": ["A separate calculation of its harmonic spectrum, by frozen waves, found no imaginary mode at its own wavevectors."]}, "run_times": {"this_property": ["r²SCAN+rVV10 relaxation in a fixed cell, 7 runs (7 atoms, 245 k-points): from 8 s (1 step) to 14 s (4 steps) on 16 vCPUs (AMD EPYC), summing to 80 s.", "r²SCAN+rVV10 finite-difference Γ-point phonons with their ground state, 3 runs (7 atoms, 128 k-points): 71 to 95 s each on 16 vCPUs (Intel Xeon), summing to 4.2 min.", "Together these used 89 vCPU-minutes."]}}